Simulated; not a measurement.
{"formula": "Te2I2Br2", "space_group": "P1", "property": "refractive index and optical absorption", "method": {"name": "r²SCAN+rVV10 by independent particles, moved to HSE06's gap, without excitons, local fields, phonons or spin–orbit coupling", "program": "dft", "known_error": "In our tests on 54 crystals with direct gaps over 1.2 eV, it missed the refractive index measured below the gap by 3% on average, while Abbe numbers were about a quarter too high, and absorption near the edge was often only half the measured."}, "notes": ["Local fields would lower the index and the absorption most for light polarised perpendicular to its chains. If p, d or f levels of Te and I form a band edge, spin–orbit coupling mixes them, which can brighten a weak or forbidden transition, though not one that parity forbids, and can shrink the spread between polarisations.", "The onsets share the error of HSE06's gap. In our tests on 150 semiconductors to which it gave 1 to 4 eV, HSE06 missed the measured gap by 0.3 eV on average, and was up to about 1 eV too narrow in ionic ones.", "Coordinates of k are in the reciprocal axes of the conventional cell.", "The remaining notes are on the crystal's structure and ground state.", "The gap of a halide in r²SCAN+rVV10 is typically 25 to 35% too narrow, by our tests.", "With spin–orbit coupling a gap in r²SCAN+rVV10 is usually too narrow, so it needn't be nearer the real one than the gap without."], "caution": "Some of these results are doubtful; see the notes after them.", "values": {"refractive_index_at_long_wavelengths": 2.95, "electronic_permittivity": 8.8, "refractive_index_at_589_nm": 4.25, "refractive_index_at_589_nm_by_polarisation": {"at 30° from c": 3.36, "at 29° from b": 3.75, "at 59° from a": 5.59}, "birefringence_at_long_wavelengths": 0.671, "birefringence_at_589_nm": 2.225, "abbe_number": null, "onset_of_direct_absorption_at_1_per_μm_eV": 1.92, "onset_above_band_gap_eV": 0.18, "onset_of_direct_absorption_at_10_per_μm_eV": 2.07, "direct_absorption_at_589_nm_per_μm": 14, "efficiency_of_an_ideal_solar_cell_0.5_μm_thick_by_direct_absorption_percent": 22.2}, "structure": {"cell": {"a": 4.241, "b": 7.248, "c": 7.817, "alpha": 76.83, "beta": 90.98, "gamma": 72.98}, "sites": [["Te", "1a", 0, 0, 0], ["Te", "1a", 0.2532, 0.3389, 0.904], ["I", "1a", -0.1995, 0.6018, 0.6358], ["I", "1a", 0.9092, 0.5326, 0.1597], ["Br", "1a", 0.2509, 0.9541, 0.3188], ["Br", "1a", 0.613, 0.1311, 0.6634]], "relaxed_in": "r²SCAN+rVV10", "starting_structure": "a calculated one from the Open Quantum Materials Database"}, "ground_state": {"method": "r²SCAN+rVV10", "program": "dft", "energy_above_hull_meV_per_atom": 63, "magnetic_order": "none"}, "notes_on_the_results": {"notes": ["Every transition is moved up by 0.51 eV, which makes the least direct gap 1.85 eV, as in HSE06. The band gap in HSE06 is 1.75 eV, and without phonons nothing is absorbed between the two.", "The transition across r²SCAN+rVV10's least direct gap, at the zone-boundary point k = (0.5, 0, 0), is weak: its Kane energy 2|p|²/m is 0.87 eV, as a mean over polarisations. The first transition at that point whose mean Kane energy is 1 eV or more lies 0.80 eV higher.", "Some polarisation reaches 1 per μm at 1.86 eV, and at 2.14 eV all of them do, a spread of 0.28 eV. The first polarisation lies at 55° from a and the last at 22° from c, 89° apart.", "Up to 9 eV, the mean ε₂, smoothed by 0.1 eV, has peaks of 14 at 2.9 eV and 4.9 at 8.7 eV.", "Light of 589 nm lies above the direct gap, so the index there is the real part of a complex one, which we haven't tested and which can change fast with the wavelength. The mean index rises by 0.1809 from 656 to 486 nm, for an Abbe number of 17.9, which doesn't count, since the crystal absorbs at or near those wavelengths.", "The mean indices, the absorption, its onsets and the efficiency are from n and k averaged over the three principal polarisations, whose permittivities are the eigenvalues of the complex tensor. The electronic permittivity is the mean of those eigenvalues in the static limit, and so needn't be the mean index squared. At 589 nm the three polarisations have indices of 3.40, 3.80 and 5.55, and coefficients 4πk/λ of 1.2, 6.3 and 34 per μm. The principal polarisations aren't all linear here, so their indices differ from those of linear ones, which give the birefringence. The onsets that are given for single polarisations are for linear ones, which needn't be these. Where the polarisations differ much, a real film or powder can be far from their mean, depending on its grains' size and orientation.", "Sunlight (AM1.5G) offers 21.2 mA/cm² above the band gap of 1.75 eV, of which a film 500 nm thick on a mirror, with no reflection at its front, absorbs 16.8 by direct transitions. With only the radiative loss of a perfect absorber with that gap, a film's efficiency would be 22.2%.", "Spin–orbit coupling, which is left out, narrows the least direct gap by 0.14 eV, and may move the onsets by as much.", "The remaining notes are on the crystal's structure and ground state.", "The crystal's relaxation moved far from the starting structure."]}, "run_times": {"this_property": ["HSE06 single point with band energies (6 atoms, 84 k-points, bands at 13 k-points): 34 s on 16 vCPUs (Intel Xeon).", "r²SCAN+rVV10 single point with independent-particle optics (6 atoms, 84 k-points, 79 bands, k·p interpolation between the k-points): 73 s on 4 vCPUs (Intel Xeon).", "r²SCAN+rVV10 single point with independent-particle optics (6 atoms, 84 k-points, 1 k-point for the optics, 11 empty bands): 39 s on 4 vCPUs (Intel Xeon).", "Together these used 17 vCPU-minutes."]}}